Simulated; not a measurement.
{"formula": "C10H16Cl6", "space_group": "C2/c", "property": "relaxed structure and formation energy", "method": {"name": "r²SCAN+rVV10", "program": "dft", "known_error": "On molecular and organic crystals with hydrogen in our tests, none with a Hubbard U, it put 14 formation energies 0.1 eV per atom below their measured enthalpies, and made volumes 5% too small, on average. Its competing phases and elements may have used any of our builds. Put on one zero, their energies agreed within 0.13 meV per atom in nine of ten, but about one magnetic run in fifty ended in another state."}, "notes": ["The hull is built from a list of measured and predicted phases of these elements, in the same method. Most of those were relaxed by a learned potential and then loosely by DFT, which in a few left the potential's cell as it was.", "The formation energy leaves out zero-point energy, which matters with so much hydrogen.", "The cohesive energy is relative to free atoms, and not to free molecules.", "An organic compound can lie far above the hull and still keep, since its bonds change only over high barriers.", "The groups are judged by their atoms' distances, and leave out bonds to metals.", "A label such as C1 counts that element's sites, in the structure's order.", "The formation energy is relative to graphite, H₂ molecules and Cl₂ molecules.", "Our list of phases has no other structure of this formula, so none was compared.", "In a crystal of molecules, the gap in r²SCAN+rVV10 was typically 35 to 45% narrower than by G₀W₀ in our tests."], "values": {"formation_energy_eV_per_atom": -0.266, "energy_above_hull_meV_per_atom": 72, "cohesive_energy_eV_per_atom": 4.09, "band_gap_eV": 5.71, "gap_is_direct": false, "least_direct_gap_eV": 5.93, "density_g_per_cm3": 1.64, "volume_Å3_per_atom": 11.07, "magnetic_order": "none", "covalent_groups_of_non_metals_per_formula_unit": {"C10H16Cl6": 1}, "dimensions_of_bonding": 0, "is_polar": false, "nearest_neighbours_Å": {"C–H": 1.09, "C–Cl": 1.8}, "neighbours": {"C1 and C3": "1 H at 1.09 Å, 2 C at 1.51 Å (C–C–C 115°) and 1 Cl at 1.82 Å", "C2 and C4": "2 H at 1.09 to 1.10 Å (107° apart) and 2 C at 1.51 to 1.52 Å (C–C–C 112 to 113°)", "C5": "2 H at 1.09 Å (110° apart), 1 C at 1.51 Å and 1 Cl at 1.80 Å (C–C–Cl 113°)", "H1, H2, H3, H4, H5, H6, H7 and H8": "1 C at 1.09 to 1.10 Å", "Cl1, Cl2 and Cl3": "1 C at 1.80 to 1.82 Å"}, "lowest_mixture_of_other_formulas": [{"formula": "CH4", "space_group": "I-43m", "share_of_atoms": 0.391, "formation_energy_eV_per_atom": -0.258, "structure_is_from": "the Materials Project"}, {"formula": "HCl", "space_group": "Cmc2_1", "share_of_atoms": 0.375, "formation_energy_eV_per_atom": -0.632, "structure_is_from": "the Materials Project"}, {"formula": "C", "share_of_atoms": 0.234}], "energy_above_that_mixture_meV_per_atom": 72}, "structure": {"cell": {"a": 10.676, "b": 4.984, "c": 26.63, "beta": 91.07}, "sites": [["C", "8f", -0.0025, 0.1923, 0.085], ["C", "8f", 0.0248, 0.0821, 0.3227], ["C", "8f", 0.0426, 0.0584, 0.2276], ["C", "8f", 0.064, 0.1413, 0.1348], ["C", "8f", 0.083, 0.2297, 0.0411], ["H", "8f", 0.0307, 0.267, 0.0063], ["H", "8f", 0.0654, 0.0259, 0.4243], ["H", "8f", 0.0795, 0.0993, 0.8305], ["H", "8f", 0.0912, 0.2484, 0.3191], ["H", "8f", 0.1062, 0.2283, 0.2328], ["H", "8f", 0.1233, 0.3139, 0.1443], ["H", "8f", 0.1262, -0.0304, 0.129], ["H", "8f", 0.142, 0.0527, 0.0371], ["Cl", "8f", 0.1063, 0.4819, 0.4108], ["Cl", "8f", 0.1455, 0.2325, 0.7289], ["Cl", "8f", 0.1875, 0.4906, 0.5495]], "relaxed_in": "r²SCAN+rVV10", "before_relaxation": {"source": "a measured one from the Crystallography Open Database", "space_group": "C2/c", "cell": {"a": 10.794, "b": 5.054, "c": 27.143, "beta": 90.26}, "sites": [["C", "8f", 0, 0.2079, 0.0874], ["C", "8f", 0.0228, 0.1083, 0.3211], ["C", "8f", 0.043, 0.0875, 0.2273], ["C", "8f", 0.0652, 0.1682, 0.1359], ["C", "8f", 0.085, 0.2376, 0.0434], ["H", "8f", 0.034, 0.2585, 0.0132], ["H", "8f", 0.0528, 0.0483, 0.4186], ["H", "8f", 0.0666, 0.0601, 0.8279], ["H", "8f", 0.0858, 0.2502, 0.3191], ["H", "8f", 0.097, 0.2475, 0.2302], ["H", "8f", 0.1133, 0.3298, 0.1438], ["H", "8f", 0.1247, 0.0202, 0.1326], ["H", "8f", 0.1347, 0.0743, 0.0398], ["Cl", "8f", 0.1027, 0.4922, 0.4094], ["Cl", "8f", 0.1441, 0.1959, 0.7287], ["Cl", "8f", 0.1871, 0.4857, 0.5489]]}}, "measured": ["Measured at 193 K: a = 10.794 Å, b = 5.054 Å, c = 27.143 Å and β = 90.26° (Frenzen et al., Acta Crystallographica C, 1999; COD 2008104). The relaxed volume is 4.3% smaller. In the measured cell, the relaxed fractional coordinates put every atom but H within 0.19 Å of its measured place, and every H within 0.28 Å. A measured place of H is often rough, above all where it was found with X-rays, which hardly see H and put it too near the atom that it is bonded to."], "notes_on_the_results": {"notes": ["DFT reaches this structure both by itself and after a learned potential has taken the relaxation's first steps. No distortion of lower symmetry was looked for, except any that an order of spins or orbitals brings, so the crystal may be unstable against one.", "The strongest bonds, judged by their lengths, form separate C₁₀H₁₆Cl₆ groups, and the shortest contact between those is H–H at 2.44 Å. Between atoms other than H it is Cl–Cl at 3.38 Å.", "No moments survive from a start with parallel spins.", "The band gap is indirect, from the zone-boundary point k = (0.5, 0.5, −0.5) to the zone-boundary point k = (1, 0, 0). The least direct gap lies at the zone-boundary point k = (0.5, 0.5, −0.5). Here k is in the reciprocal axes of the conventional cell."]}, "run_times": {"relaxation_and_ground_state": ["The learned potential PET-MAD, first guess at the structure, which DFT may not use (64 atoms): 33 s on 4 vCPUs (AMD EPYC).", "r²SCAN+rVV10 single point, 2 runs (64 atoms, 25 k-points, spin-polarised): 17 to 20 s each on 16 vCPUs (Intel Xeon).", "r²SCAN+rVV10 relaxation, 4 runs (64 atoms): from 12 s (15 k-points, 3 steps) to 76 s (25 k-points, 9 steps) on 16 vCPUs, summing to 2.0 min.", "r²SCAN+rVV10 single point with band energies, 2 runs (64 atoms, 25 k-points): 14 s (bands at 24 k-points) and 17 s (bands at 41 k-points) on 16 vCPUs.", "Together these used 52 vCPU-minutes."]}}